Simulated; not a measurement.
{"formula": "CaMnNb2N4", "space_group": "Cmcm", "property": "altermagnetism and spin splitting", "method": {"name": "r²SCAN", "program": "dft", "known_error": "Its classing of a given order agreed with a second analysis for all 137 antiferromagnets in our tests, so it is as sure as the calculated order and structure."}, "notes": ["The remaining notes are on the crystal's structure and ground state.", "A non-collinear magnetic order, of which none was calculated, may be lower.", "r²SCAN can give a metal moments that are too large, or that the real one lacks, and can choose the wrong order."], "caution": "The crystal's structure or ground state is in some doubt; see the notes after the results.", "structure": {"cell": {"a": 3.135, "b": 10.744, "c": 10.925}, "sites": [["Ca", "4c", 0, 0.1019, 0.25], ["Mn", "4c", 0, 0.8341, 0.25], ["Nb", "8f", 0, 0.3696, 0.0458], ["N", "4a", 0, 0, 0], ["N", "4c", 0, 0.4377, 0.25], ["N", "8f", 0, 0.2722, 0.6109]], "relaxed_in": "r²SCAN", "starting_structure": "a calculated one from the Alexandria database"}, "values": {"is_altermagnet": false, "largest_spin_moment_within_a_sphere_μB": 2.53}, "ground_state": {"method": "r²SCAN", "program": "dft", "energy_above_hull_meV_per_atom": 59, "magnetic_order": "antiferromagnetic"}, "notes_on_the_results": {"notes": ["In the calculated order, spins are opposed in all of the Mn–Mn pairs at 3.14 Å. The real crystal's pattern can be another.", "It isn't an altermagnet, since a translation takes one spin's atoms to the other's, which makes the two spins' bands the same at every k-point. None of the orders that were searched is one.", "The remaining notes are on the crystal's structure and ground state.", "In its magnetic order, a distortion strains the crystal by up to 0.3% and shifts atoms by up to 0.06 Å, which is averaged out in the structure that is given.", "The ground state's bands, in r²SCAN, touch or overlap only slightly, and that functional can close a real gap."]}}